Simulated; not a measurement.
{"formula": "C5H4ClN3O2", "space_group": "Pnma", "property": "relaxed structure and formation energy", "method": {"name": "r²SCAN+rVV10", "program": "dft", "known_error": "On molecular and organic crystals with hydrogen in our tests, none with a Hubbard U, it put 14 formation energies 0.1 eV per atom below their measured enthalpies, and made volumes 5% too small, on average. Its competing phases and elements may have used any of our builds. Put on one zero, their energies agreed within 0.13 meV per atom in nine of ten, but about one magnetic run in fifty ended in another state."}, "notes": ["The hull is built from a list of measured and predicted phases of these elements, in the same method. Most of those were relaxed by a learned potential and then loosely by DFT, which in a few left the potential's cell as it was.", "The formation energy leaves out zero-point energy, which matters with so much hydrogen, and in our tests those of compounds rich in N–H bonds lay 0.06 to 0.19 eV per atom below their measured enthalpies.", "The cohesive energy is relative to free atoms, and not to free molecules.", "An organic compound can lie far above the hull and still keep, since its bonds change only over high barriers.", "The groups are judged by their atoms' distances, and leave out bonds to metals.", "A label such as C1 counts that element's sites, in the structure's order.", "The formation energy is relative to graphite, H₂ molecules, O₂ molecules, N₂ molecules and Cl₂ molecules.", "Our list of phases has no other structure of this formula, so none was compared.", "In a crystal of molecules, the gap in r²SCAN+rVV10 was typically 35 to 45% narrower than by G₀W₀ in our tests."], "values": {"formation_energy_eV_per_atom": -0.136, "energy_above_hull_meV_per_atom": 429, "cohesive_energy_eV_per_atom": 4.76, "band_gap_eV": 2.57, "gap_is_direct": false, "least_direct_gap_eV": 2.68, "density_g_per_cm3": 1.86, "volume_Å3_per_atom": 10.32, "magnetic_order": "none", "covalent_groups_of_non_metals_per_formula_unit": {"C5H4ClN3O2": 1}, "dimensions_of_bonding": 0, "is_polar": false, "nearest_neighbours_Å": {"H–N": 1.01, "C–H": 1.08, "O–N": 1.23, "C–N": 1.32, "C–Cl": 1.73}, "neighbours": {"C1": "1 H at 1.08 Å and 2 C at 1.37 and 1.41 Å (C–C–C 119°)", "C2": "1 N at 1.34 Å, 1 C at 1.37 Å (N–C–C 127°) and 1 Cl at 1.73 Å", "C3 and C4": "1 N at 1.33 to 1.43 Å and 2 C at 1.40 to 1.42 Å", "C5": "1 H at 1.08 Å, 1 N at 1.32 Å and 1 C at 1.40 Å (N–C–C 124°)", "H1 and H4": "1 C at 1.08 Å", "H2": "1 N at 1.01 Å, facing 1 O at 2.44 Å (N–H···O 156°)", "H3": "1 N at 1.01 Å, facing 1 O at 2.02 Å (N–H···O 119°)", "O1 and O2": "1 N at 1.23 to 1.24 Å", "N1": "2 H at 1.01 Å (118° apart) and 1 C at 1.33 Å", "N2": "2 C at 1.32 and 1.34 Å (115° apart)", "N3": "2 O at 1.23 and 1.24 Å (122° apart) and 1 C at 1.43 Å", "Cl": "1 C at 1.73 Å"}, "lowest_mixture_of_other_formulas": [{"formula": "NH4Cl", "space_group": "P-43m", "share_of_atoms": 0.4, "formation_energy_eV_per_atom": -0.706, "structure_is_from": "the Materials Project"}, {"formula": "C", "share_of_atoms": 0.267}, {"formula": "CO2", "space_group": "Pa-3", "share_of_atoms": 0.2, "formation_energy_eV_per_atom": -1.384, "structure_is_from": "the Materials Project"}, {"formula": "N2", "space_group": "P4_2/mnm", "share_of_atoms": 0.133, "formation_energy_eV_per_atom": -0.047, "structure_is_from": "the Materials Project"}], "energy_above_that_mixture_meV_per_atom": 429}, "measured": ["Measured at an unlisted temperature: a = 14.596 Å, b = 6.278 Å and c = 7.302 Å (He, Acta Crystallographica E, 2012; COD 2234815). The relaxed volume is 7.5% smaller. In the measured cell, the relaxed fractional coordinates put every atom but H within 0.08 Å of its measured place, and every H within 0.29 Å. A measured place of H is often rough, above all where it was found with X-rays, which hardly see H and put it too near the atom that it is bonded to.", "Measured: volume 11.15 Å³/atom (296 K, diffraction)."], "structure": {"cell": {"a": 14.422, "b": 5.954, "c": 7.21}, "sites": [["C", "4c", 0.074, 0.25, 0.0591], ["C", "4c", 0.0918, 0.25, 0.8731], ["C", "4c", 0.1493, 0.25, 0.1848], ["C", "4c", 0.2387, 0.25, 0.1009], ["C", "4c", 0.2468, 0.25, 0.9076], ["H", "4c", 0.0037, 0.25, 0.1116], ["H", "4c", 0.0651, 0.25, 0.4082], ["H", "4c", 0.1821, 0.25, 0.4633], ["H", "4c", 0.3153, 0.25, 0.8464], ["O", "4c", 0.3159, 0.25, 0.3795], ["O", "4c", 0.397, 0.25, 0.1269], ["N", "4c", 0.1318, 0.25, 0.3658], ["N", "4c", 0.1755, 0.25, 0.7922], ["N", "4c", 0.3217, 0.25, 0.2083], ["Cl", "4c", -0.0023, 0.25, 0.7233]], "relaxed_in": "r²SCAN+rVV10", "before_relaxation": {"source": "a measured one from the Crystallography Open Database", "space_group": "Pnma", "cell": {"a": 14.596, "b": 6.278, "c": 7.302}, "sites": [["C", "4c", 0.0778, 0.25, 0.0605], ["C", "4c", 0.0951, 0.25, 0.8771], ["C", "4c", 0.1523, 0.25, 0.1845], ["C", "4c", 0.2397, 0.25, 0.1011], ["C", "4c", 0.2479, 0.25, 0.9105], ["H", "4c", 0.0179, 0.25, 0.1036], ["H", "4c", 0.0814, 0.25, 0.3855], ["H", "4c", 0.1804, 0.25, 0.4377], ["H", "4c", 0.3066, 0.25, 0.8608], ["O", "4c", 0.3182, 0.25, 0.3758], ["O", "4c", 0.3967, 0.25, 0.1259], ["N", "4c", 0.1352, 0.25, 0.364], ["N", "4c", 0.1776, 0.25, 0.7958], ["N", "4c", 0.3233, 0.25, 0.2068], ["Cl", "4c", 0.0016, 0.25, 0.729]]}}, "notes_on_the_results": {"notes": ["DFT reaches this structure both by itself and after a learned potential has taken the relaxation's first steps. No distortion of lower symmetry was looked for, except any that an order of spins or orbitals brings, so the crystal may be unstable against one.", "Its volume ends 7% smaller than in the measured structure from which it began. The calculation leaves out thermal and zero-point expansion.", "The strongest bonds, judged by their lengths, form separate C₅H₄O₂N₃Cl groups, and the shortest contact between those is H–N at 2.37 Å. Between atoms other than H it is O–Cl at 2.91 Å.", "The relaxed crystal is itself among the listed phases, and the Materials Project or the COD lists a sample in its space group.", "No moments survive from a start with parallel spins.", "The band gap is indirect, from the zone-boundary point k = (0.5, 0, 0.5) to the zone-boundary point k = (0, 0.5, 0). The least direct gap lies at a point near k = (0, 0.28, 0.44). Here k is in the reciprocal axes of the conventional cell."]}, "run_times": {"relaxation_and_ground_state": ["The learned potential PET-MAD, first guess at the structure, which DFT may not use (60 atoms): 18 s on 4 vCPUs (Intel Xeon).", "r²SCAN+rVV10 single point, 2 runs (60 atoms, 18 k-points, spin-polarised): 16 s each on 16 vCPUs (AMD EPYC).", "r²SCAN+rVV10 relaxation, 5 runs (60 atoms): from 9 s (12 k-points, 5 steps) to 22 s (18 k-points, 10 steps) on 16 vCPUs (AMD EPYC), summing to 79 s.", "r²SCAN+rVV10 single point with band energies, 3 runs (60 atoms, 18 k-points): from 10 s (bands at 10 k-points) to 19 s (bands at 37 k-points) on 16 vCPUs (AMD EPYC), summing to 41 s.", "Together these used 42 vCPU-minutes."]}}